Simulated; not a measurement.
{"formula": "BaSr2RhIn", "space_group": "P4/mmm", "property": "magnetic ground state among collinear orders", "method": {"name": "r²SCAN", "program": "dft", "known_error": "On metals with no moment on V to Ni or in an f shell in our tests, it told rightly whether a magnet has a net moment or is an antiferromagnet in 4 of 7, gave moments to 7 of 18 that have no magnetic order, and made weak magnets' moments several times too large. Its competing phases and elements may have used any of our builds. Put on one zero, their energies agreed within 0.13 meV per atom in nine of ten, but about one magnetic run in fifty ended in another state."}, "notes": ["The moments are spins alone, and a site's is that within a sphere whose radius is about 0.4 of its atom's shortest bond."], "caution": "Some of these results are doubtful; see the notes after them.", "values": {"magnetic_order": "ferromagnetic", "kind_of_order_is_decided_in_this_method": true, "net_moment_μB_per_formula_unit": 0.84, "magnetisation_T": 0.054, "site_moments_μB": {"Ba": 0.16, "Rh": 0.08}, "spin_polarisation_at_fermi_level_percent": -8, "list_of_orders": [{"order": "parallel spins", "energy_meV_per_magnetic_atom": -15.9}, {"order": "no moments", "energy_meV_per_magnetic_atom": 0}]}, "structure": {"cell": {"a": 5.75, "c": 5.429}, "sites": [["Ba", "1a", 0, 0, 0], ["Sr", "2e", 0, 0.5, 0.5], ["Rh", "1d", 0.5, 0.5, 0.5], ["In", "1c", 0.5, 0.5, 0]], "relaxed_in": "r²SCAN", "starting_structure": "a calculated one from the Alexandria database"}, "ground_state": {"method": "r²SCAN", "program": "dft", "energy_above_hull_meV_per_atom": 97}, "notes_on_the_results": {"notes": ["By their coarse meshes of k-points, the list's energies can be several meV off.", "The polarisation is averaged over about 0.1 eV, and is negative since it favours the minority spin.", "DFT often gives a metal weak moments that the real one lacks, so this one's may not be real.", "This is the lowest state found from seven collinear starts. The list's distances and energies, per Ba, are from rougher runs with fewer k-points, on the structure relaxed from parallel spins. With the two compared states relaxed and with the full k-points, the best other state lies 11.7 meV per Ba higher. Most of the moment lies outside the spheres of the atoms that count as magnetic, so these energies aren't couplings between those atoms' spins."]}}